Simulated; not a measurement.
{"formula": "Y3Ir", "space_group": "Cmcm", "property": "Bader charges", "method": {"name": "r²SCAN, with Bader's analysis of the density", "program": "our DFT code", "known_error": "In our tests on over 100 crystals, our DFT code's and VASP's mean charges of an element differed by 0.01 e in the median, and by about 0.3 e at most, in perchlorates, where our DFT code's match a calculation with all the electrons."}, "notes": ["Sites are numbered by element in the order of the structure's list, and are given only where an element's atoms differ by 0.05 e or more.", "A Bader charge is not an oxidation state: in a salt it's usually smaller, and in an alloy it also counts how the atoms share the space.", "Our own script averages the atoms' charges, and gives any maximum of the density on a bond between two like atoms of a non-metal or metalloid to those atoms.", "The values leave out spin–orbit coupling."], "caution": "Some of these results are doubtful; see the notes after them.", "structure": {"cell": {"a": 3.86, "b": 12.34, "c": 9.174}, "sites": [["Y", "4c", 0, 0.0764, 0.25], ["Y", "8f", 0, 0.3564, 0.0678], ["Ir", "4c", 0, 0.7446, 0.25]], "relaxed_in": "r²SCAN", "starting_structure": "a calculated one from the Alexandria database"}, "values": {"mean_charges_e": null}, "ground_state": {"method": "r²SCAN", "program": "our DFT code", "energy_above_hull_meV_per_atom": 38, "magnetic_order": "ferromagnetic", "kind_of_order_is_decided_in_this_method": false}, "notes_on_the_results": {"notes": ["A run for this analysis departs from the ground state's: a moment differs by 0.34 μB. So one of the two isn't converged, or they are in different states. For that reason its figures, which follow, don't count as the crystal's values.", "Bader charges, in e, as each element's mean: Y +1.01 and Ir −3.03.", "Where an element's atoms differ, their charges by site are: Y1 +0.80 and Y2 +1.11.", "The atoms' regions have mean volumes, in Å³, of: Y 23.5 and Ir 38.8.", "The remaining notes are on the crystal's structure and ground state.", "Another structure of this formula, one from the Materials Project in space group Pnma, lies 36 meV per atom below the crystal.", "The magnetic order is undecided, since the lowest states are too close to rank with confidence. DFT often gives a metal weak moments that the real one lacks, so this one's may not be real."]}, "run_times": {"this_property": ["Our DFT code, r²SCAN single point with Bader charges, 2 runs (8 atoms, 432 k-points, spin-polarised): 34 to 66 s each on 16 vCPUs."]}}